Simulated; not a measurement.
{"formula": "Te2O3F2", "space_group": "P-1", "property": "point defect", "of": {"defect": "Nb on Te's site", "site": ["Te", "2i", 0.1189, 0.4026, 0.2151]}, "method": {"name": "HSE06 supercell at one k-point, with the atoms held where r²SCAN+rVV10 left them after a search in PBEsol, and corrected for its size", "program": "VASP 6.6.1, with our DFT code for the band gap and the permittivities, and pydefect 0.10.1 for the correction", "known_error": "Twenty donors' levels were 0.13 eV from measured ones on average, but the eight deeper than 0.1 eV were 0.3 off and the worst 1.2."}, "notes": ["Charges from +1 to −3 were calculated, in a supercell of 70 atoms whose images lie 9.9 Å apart. There, at one mean-value k-point, away from Γ, VASP relaxed 18 defect structures with PBEsol, and then, with r²SCAN+rVV10, the best at each charge that the defect held. A relaxation stops, often at its first step in the second functional, once it is predicted to gain under 4 meV more in the first or 8 meV in the second, and that gain is counted. One that runs out of steps may have up to 50 meV left. The size correction (after Kumagai and Oba) uses a static permittivity of 8 to 21 by axis. Of two sites it is on the one that is lowest at a charge of +1, by 0.00 eV in PBEsol. Its other charges were started only there, and on another site its levels may differ.", "Where Nb has a partly filled d or f shell, its levels are less sure, since its structures and spins come from semilocal functionals, and a hybrid too can misplace such a shell.", "Each charge's spin was chosen at a k-point that splits degenerate levels, and in PBEsol unless another came close there, so a higher one may be the true one. Only the nearest neighbours are listed, so longer bonds may be left out.", "The remaining notes are on the crystal's structure and ground state.", "The gap in r²SCAN+rVV10 is typically 20 to 30% too narrow, by our tests."], "caution": "Some of these results are doubtful; see the notes after them.", "structure": {"cell": {"a": 5.073, "b": 6.225, "c": 6.821, "alpha": 98.32, "beta": 110.6, "gamma": 92.58}, "sites": [["Te", "2i", 0.1189, 0.4026, 0.2151], ["Te", "2i", 0.364, 0.0279, 0.7552], ["O", "2i", 0.0104, 0.8726, 0.7044], ["O", "2i", 0.14, 0.6838, 0.0665], ["O", "2i", 0.3874, 0.1504, 0.0699], ["F", "2i", 0.1762, 0.4606, 0.708], ["F", "2i", 0.3897, 0.8019, 0.5224]], "relaxed_in": "r²SCAN+rVV10", "starting_structure": "a calculated one from the Materials Project"}, "values": {"host_band_gap_eV": 4.66, "stable_charges": null, "transition_levels": [{"charges": "+1/0", "above_valence_band_eV": 3.26, "below_conduction_band_eV": 1.4}, {"charges": "0/-1", "above_valence_band_eV": 3.31, "below_conduction_band_eV": 1.35}, {"charges": "-1/-3", "above_valence_band_eV": null, "below_conduction_band_eV": null}]}, "ground_state": {"method": "r²SCAN+rVV10", "program": "our DFT code", "energy_above_hull_meV_per_atom": 0, "magnetic_order": "none"}, "notes_on_the_results": {"notes": ["VASP then ran HSE06 on six of the defect's structures and on the perfect cell, with the atoms held. Those are the states that were stable in r²SCAN or might become so, with any other spin that lay lowest in PBEsol but that neither of the two could hold, and the hybrid hasn't tested any other charge. The valence-band top is the perfect cell's highest level, moved by r²SCAN's step from its k-point to the true top, and the gap of 4.7 eV is HSE06's by our DFT code. These values leave out spin–orbit coupling, which narrows the ground state's gap by 0.06 eV.", "The study in r²SCAN has these doubts. At a charge of 0 the electron settles deeply on Nb, whose empty d levels r²SCAN may put far too low, so that charge's energy and levels aren't settled. At a charge of −3, but for the move of the conduction-band bottom to HSE06's, electrons are bound hardly more deeply than in the perfect crystal, if at all, and may lie on the host. So that charge isn't counted. That charge may be the lowest in mid-gap, so the energy there isn't settled. Whether a charge more negative than −1 is stable isn't known, since that turns on an energy that this method can't give. The hybrid ran only on its structures, so a level beside a charge of −3 isn't settled here either.", "As the Fermi level rises through the gap, the defect's charge seems to go from +1 to 0, then −1, then −3. (+1/0) lies 3.26 eV above the valence-band top and 1.40 eV below the conduction-band bottom. (0/−1) lies 3.31 eV above the valence-band top and 1.35 eV below the conduction-band bottom. (−1/−3) isn't settled, and came out 3.99 eV above the valence-band top and 0.67 eV below the conduction-band bottom. It takes more than one electron at once (negative U), and there the charge −2 lies 0.13 eV higher.", "Counting from the valence-band top, the study from r²SCAN+rVV10's energies, in the same gap, has (+1/0) at 2.86 eV; (0/−1) unsettled at 3.47 eV; (−1/−3) at 3.91 eV. That study's energy at a charge of 0 isn't plain r²SCAN's, whose self-interaction tends to spread a carrier. The trapped electron's energy is taken from its orbital, as calculated in the same structure without that carrier. Not all of that study's levels are settled.", "At a charge of +1, it has 4 O at 1.81 to 2.17 Å and 2 F at 1.95 to 2.17 Å, where Te had 3 O at 1.89 to 2.16 Å and 1 F at 1.94 Å, and lies 0.3 Å off the site, and one F atom has moved 0.9 Å towards the defect's site. At a charge of 0, with one unpaired electron and 89% of the atoms' spin on one Nb, it has 4 O at 1.92 to 2.21 Å and 2 F at 1.94 to 2.28 Å, where Te had 3 O at 1.89 to 2.16 Å and 1 F at 1.94 Å, and one F atom has moved 0.7 Å towards the defect's site. At a charge of −1, it has 4 O at 1.87 to 2.16 Å and 2 F at 1.92 to 1.97 Å, where Te had 3 O at 1.89 to 2.16 Å and 1 F at 1.94 Å, and lies 0.4 Å off the site, and one F atom has moved 2.0 Å towards the defect's site. At a charge of −3, it has 4 O at 1.89 to 2.14 Å and 2 F at 1.94 to 1.99 Å, where Te had 3 O at 1.89 to 2.16 Å and 1 F at 1.94 Å, and one F atom has moved 1.6 Å towards the defect's site.", "At a charge of +1, HSE06 leaves a force of 1.1 eV/Å, net of any in the perfect cell, on an atom, so that state might gain up to some tenths of an eV by relaxing. With self-interaction taken out, the study in r²SCAN traps an electron 1.80 eV from the conduction-band bottom, at a charge of 0. Methods can differ by half an eV or more on such a carrier, even on one structure.", "The charge 0 is stable by only 0.03 eV, which is within this method's error, so it may not be stable at all. HSE06 often makes so wide a gap too narrow, by a few tenths of an eV or, in the widest, by over 2 eV, so levels may lie further from one edge or both than is given, and one just inside the true gap may be missed."]}, "run_times": {"this_property": ["Our DFT code, r²SCAN single point (14 atoms, 48 k-points): 10 s on 4 vCPUs (AMD EPYC).", "Our DFT code, r²SCAN single point (14 atoms, 210 k-points): 9 s on 16 vCPUs (AMD EPYC).", "Our DFT code, r²SCAN single point with band energies, 2 runs (14 atoms): 8 s (112 k-points, bands at 4 k-points) and 11 s (48 k-points, bands at 179 k-points) on 16 vCPUs (AMD EPYC).", "Our DFT code, r²SCAN single point with band energies, 2 runs (14 atoms, 48 k-points): 11 s (bands at 15 k-points) and 12 s (bands at 38 k-points) on 4 vCPUs (AMD EPYC).", "Our DFT code, HSE06 single point with band energies (14 atoms, 36 k-points, bands at 6 k-points): 83 s on 16 vCPUs (AMD EPYC).", "Our DFT code, r²SCAN DFPT Γ-point phonons, permittivity and Born charges with their ground state (14 atoms, 48 k-points, further k-points of its own for the field's response): 34 s on 16 vCPUs (AMD EPYC).", "pydefect, finite-size charge corrections, 31 runs: 2 to 5 s each on 4 vCPUs, summing to 78 s.", "Its runs, timed or not, include those on the perfect crystal, and the semilocal search for the defect's structures."]}}